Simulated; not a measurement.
{"formula": "TiAu4", "space_group": "Immm", "property": "Bader charges", "method": {"name": "r²SCAN, with Bader's analysis of the density", "program": "our DFT code", "known_error": "In our tests on over 100 crystals, our DFT code's and VASP's mean charges of an element differed by 0.01 e in the median, and by about 0.3 e at most, in perchlorates, where our DFT code's match a calculation with all the electrons."}, "notes": ["Sites are numbered by element in the order of the structure's list, and are given only where an element's atoms differ by 0.05 e or more.", "A Bader charge is not an oxidation state: in a salt it's usually smaller, and in an alloy it also counts how the atoms share the space.", "Our own script averages the atoms' charges, and gives any maximum of the density on a bond between two like atoms of a non-metal or metalloid to those atoms.", "Electrons between the atoms, as in an electride, count as an atom's unless the density has a maximum there.", "The values leave out spin–orbit coupling.", "The remaining notes are on the crystal's structure and ground state.", "r²SCAN can give a metal moments that are too large, or that the real one lacks, and can choose the wrong order."], "caution": "The crystal's structure or ground state is in some doubt; see the notes after the results.", "structure": {"cell": {"a": 3.178, "b": 3.785, "c": 14.343}, "sites": [["Ti", "2a", 0, 0, 0], ["Au", "4i", 0, 0, 0.1973], ["Au", "4i", 0, 0, 0.4033]], "relaxed_in": "r²SCAN", "starting_structure": "a calculated one from the Alexandria database"}, "values": {"mean_charges_e": {"Ti": 1.54, "Au": -0.38}, "charges_of_unlike_sites_e": {"Au1": -0.19, "Au2": -0.58}, "mean_basin_volumes_Å3": {"Ti": 10.3, "Au": 19.0}}, "ground_state": {"method": "r²SCAN", "program": "our DFT code", "energy_above_hull_meV_per_atom": 30, "magnetic_order": "ferromagnetic", "kind_of_order_is_decided_in_this_method": false}, "notes_on_the_results": {"notes": ["The remaining notes are on the crystal's structure and ground state.", "The crystal lies 30 meV per atom above another structure of this formula, one from the Materials Project in space group I4/m.", "The magnetic order is undecided, since the lowest states are too close to rank with confidence."]}, "run_times": {"this_property": ["Our DFT code, r²SCAN single point with Bader charges (5 atoms, 1,600 k-points, spin-polarised): 68 s on 16 vCPUs (Intel Xeon)."]}}